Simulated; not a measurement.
{"formula": "ScZr2Fe9", "space_group": "R-3m", "property": "magnetic ground state among collinear orders", "method": {"name": "r²SCAN", "program": "dft", "known_error": "On metals of V to Ni other than oxides and halides in our tests, it told rightly whether a magnet has a net moment or is an antiferromagnet in 82 of 96, made strong magnets' net moments 14% too large on average, and gave moments to 13 of 22 that have no magnetic order. Its competing phases and elements may have used any of our builds. Put on one zero, their energies agreed within 0.13 meV per atom in nine of ten, but about one magnetic run in fifty ended in another state."}, "notes": ["The moments are spins alone, and a site's is that within a sphere whose radius is about 0.4 of its atom's shortest bond.", "A label such as Fe1 counts that element's sites, in the structure's order.", "Moments that are too large can reverse the polarisation's sign, as they do in iron.", "r²SCAN puts the magnetic metals Cr, Fe and Co too low in energy beside many of their compounds, so one that has been made can seem unstable, most of all where that element is among its competing phases.", "In our tests r²SCAN made most magnetic metals' net moments too large, a few by over half. A weak moment can be several times too large, and even a large one may not be real."], "caution": "Some of these results are doubtful; see the notes after them.", "structure": {"cell": {"a": 4.98, "c": 23.971}, "sites": [["Sc", "3a", 0, 0, 0], ["Zr", "6c", 0, 0, 0.1418], ["Fe", "3b", 0, 0, 0.5], ["Fe", "6c", 0, 0, 0.3329], ["Fe", "18h", 0.166, 0.834, 0.2503]], "relaxed_in": "r²SCAN", "starting_structure": "a calculated one from the Alexandria database"}, "values": {"magnetic_order": "ferrimagnetic", "kind_of_order_is_decided_in_this_method": true, "net_moment_μB_per_formula_unit": 18.17, "magnetisation_T": 1.23, "site_moments_μB": {"Sc": -0.53, "Zr": -0.74, "Fe1": 2.43, "Fe2": 2.67, "Fe3": 2.53}, "spin_polarisation_at_fermi_level_percent": -32, "list_of_orders": [{"order": "parallel spins on Fe1, Fe2 and Fe3 with Sc and Zr opposed", "energy_meV_per_magnetic_atom": 0}, {"order": "spins opposed in none of the Fe2–Fe3 pairs at 2.44 Å, all at 2.47 Å and none of the Fe1–Fe3 pairs at 2.47 Å", "energy_meV_per_magnetic_atom": 122}, {"order": "spins opposed in 1/3 of the Fe2–Fe3 pairs at 2.44 Å, none at 2.47 Å and none of the Fe1–Fe3 pairs at 2.47 Å", "energy_meV_per_magnetic_atom": 133}, {"order": "spins opposed in all of the Fe2–Fe3 pairs at 2.44 Å, none at 2.47 Å and none of the Fe1–Fe3 pairs at 2.47 Å", "energy_meV_per_magnetic_atom": 136}]}, "ground_state": {"method": "r²SCAN", "program": "dft", "energy_above_hull_meV_per_atom": 40}, "notes_on_the_results": {"notes": ["By their coarse meshes of k-points, the list's energies can be several meV off.", "The polarisation is averaged over about 0.1 eV, and is negative since it favours the minority spin.", "This is the lowest state found from 16 collinear starts. The list's distances and energies, per Fe, are from rougher runs with fewer k-points, on the structure relaxed from parallel spins. With the two compared states relaxed and with the full k-points, the best other state whose large spins aren't parallel lies 118 meV per Fe higher. The list leaves out further states, from +161 up."]}}